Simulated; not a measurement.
{"formula": "Sc2Ti2Sn2O", "space_group": "I4/mmm", "property": "magnetic ground state among collinear orders", "method": {"name": "r²SCAN", "program": "dft", "known_error": "On metals with no moment on V to Ni or in an f shell in our tests, it told rightly whether a magnet has a net moment or is an antiferromagnet in 4 of 7, gave moments to 7 of 18 that have no magnetic order, and made weak magnets' moments several times too large. Its competing phases and elements may have used any of our builds. Put on one zero, their energies agreed within 0.13 meV per atom in nine of ten, but about one magnetic run in fifty ended in another state."}, "notes": ["The moments are spins alone, and a site's is that within a sphere whose radius is about 0.4 of its atom's shortest bond.", "The values with spin–orbit coupling rest on a further run, with no atom moved and the spins started along c. All the others leave it out.", "r²SCAN can give a metal moments that are too large, or that the real one lacks, and can choose the wrong order."], "caution": "Some of these results are doubtful; see the notes after them.", "values": {"magnetic_order": "antiferromagnetic", "kind_of_order_is_decided_in_this_method": true, "net_moment_μB_per_formula_unit": 0.0, "site_moments_μB": {"Ti": [0.71, -0.71, 0.67, -0.67]}, "with_spin_orbit": {"sizes_of_spin_moments_μB": {"Ti": 0.69}}, "without_it_on_the_same_k_points": {"sizes_of_spin_moments_μB": {"Ti": 0.69}}, "list_of_orders": [{"order": "the ground state's order (spins opposed in half of the Ti–Ti pairs at 2.94 Å, half of the other Ti–Ti pairs at 4.15 Å, half of the bridged Ti–Ti pairs at 4.15 Å and half of the Ti–Ti pairs at 7.47 Å)", "energy_meV_per_magnetic_atom": -28}, {"order": "spins opposed in half of the Ti–Ti pairs at 2.94 Å, none of the other Ti–Ti pairs at 4.15 Å, all of the bridged Ti–Ti pairs at 4.15 Å and half of the Ti–Ti pairs at 7.47 Å", "energy_meV_per_magnetic_atom": -21}, {"order": "spins opposed in none of the Ti–Ti pairs at 2.94 Å, none of the other Ti–Ti pairs at 4.15 Å, none of the bridged Ti–Ti pairs at 4.15 Å and all of the Ti–Ti pairs at 7.47 Å (0.2 μB on Ti)", "energy_meV_per_magnetic_atom": -0.6}, {"order": "parallel spins (0.3 μB on Ti)", "energy_meV_per_magnetic_atom": 0}]}, "structure": {"cell": {"a": 4.196, "c": 14.811}, "sites": [["Sc", "4e", 0, 0, 0.1562], ["Ti", "4c", 0, 0.5, 0], ["Sn", "4e", 0, 0, 0.3586], ["O", "2a", 0, 0, 0]], "relaxed_in": "r²SCAN", "starting_structure": "a calculated one from the Alexandria database"}, "ground_state": {"method": "r²SCAN", "program": "dft", "energy_above_hull_meV_per_atom": 83}, "notes_on_the_results": {"notes": ["By their coarse meshes of k-points, the list's energies can be several meV off.", "Spins are opposed in half of the Ti–Ti pairs at 2.97 Å and in half at 4.20 Å. The spins form (101) layers 2.0 Å apart, two up and two down. The pairs that O bridges at over 140° are Ti–O–Ti at 4.20 Å (180°), half opposed.", "This is the lowest state found from ten collinear starts. The list's distances and energies, per Ti, are from rougher runs with fewer k-points, on the structure relaxed from parallel spins. With the two compared states relaxed and with the full k-points, this state lies 47 meV per Ti below parallel spins. The list leaves out further states, from +0.1 up.", "In its magnetic order, a distortion strains the crystal by up to 0.5% and shifts atoms by up to 0.07 Å, which is averaged out in the structure that is given."]}}